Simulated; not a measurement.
{"formula": "Ti8RhCu3", "space_group": "P4/mmm", "property": "relaxed structure and formation energy", "method": {"name": "r²SCAN", "program": "dft", "known_error": "On alloys and other crystals with few anions or none in our tests, it missed measured formation enthalpies by 0.05 eV per atom and volumes by 1.5% on average. Its competing phases and elements may have used any of our builds. Put on one zero, their energies agreed within 0.13 meV per atom in nine of ten, but about one magnetic run in fifty ended in another state."}, "notes": ["A learned potential took the relaxation's first steps, and DFT finished it. No distortion of lower symmetry was looked for, except any that an order of spins or orbitals brings, so the crystal may be unstable against one.", "The hull is built from a list of measured and predicted phases of these elements, in the same method. Most of those were relaxed by a learned potential and then loosely by DFT, which in a few left the potential's cell as it was.", "In our tests the cohesive energies of 22 transition metals missed by 0.4 eV per atom on average, and a compound carries its elements' errors in proportion.", "The states at the Fermi level are averaged over about 0.1 eV.", "A label such as Ti1 counts that element's sites, in the structure's order.", "The formation energy is relative to ω-Ti (lower in r²SCAN than its usual form), fcc Rh and fcc Cu.", "Our list of phases has no other structure of this formula, so none was compared."], "values": {"formation_energy_eV_per_atom": -0.243, "energy_above_hull_meV_per_atom": 11, "cohesive_energy_eV_per_atom": 4.79, "band_gap_eV": 0.0, "states_at_fermi_level_per_eV_per_atom": 0.42, "unenhanced_sommerfeld_coefficient_mJ_per_K2_per_mol_of_atoms": 1.0, "density_g_per_cm3": 6.13, "volume_Å3_per_atom": 15.26, "magnetic_order": "none", "dimensions_of_bonding": 3, "is_polar": false, "nearest_neighbours_Å": {"Ti–Rh": 2.66, "Ti–Cu": 2.68}, "neighbours": {"Ti1, Ti2 and Ti4": "4 Cu at 2.68 to 2.70 Å and 9 Ti (8 at 2.78 to 2.98 and 1 at 3.34 to 3.35 Å)", "Ti3": "4 Rh at 2.66 Å and 9 Ti (4 at 2.78, 4 at 2.98 and 1 at 3.25 Å)", "Rh": "8 Ti at 2.66 Å and 4 Rh at 2.98 Å [distorted cuboctahedron]", "Cu1 and Cu2": "8 Ti at 2.68 to 2.70 Å and 4 Cu at 2.98 Å [distorted cuboctahedron]"}, "lowest_mixture_of_other_formulas": [{"formula": "Ti2Cu", "space_group": "I4/mmm", "share_of_atoms": 0.75, "formation_energy_eV_per_atom": -0.117, "structure_is_from": "the Materials Project"}, {"formula": "Ti2Rh", "space_group": "I4/mmm", "share_of_atoms": 0.25, "formation_energy_eV_per_atom": -0.667, "structure_is_from": "the Materials Project"}], "energy_above_that_mixture_meV_per_atom": 11}, "structure": {"cell": {"a": 2.979, "c": 20.631}, "sites": [["Ti", "2g", 0, 0, 0.1668], ["Ti", "2g", 0, 0, 0.3291], ["Ti", "2h", 0.5, 0.5, 0.0787], ["Ti", "2h", 0.5, 0.5, 0.4191], ["Rh", "1a", 0, 0, 0], ["Cu", "1b", 0, 0, 0.5], ["Cu", "2h", 0.5, 0.5, 0.2475]], "relaxed_in": "r²SCAN", "before_relaxation": {"source": "a calculated one, made by putting other elements into a structure from the Materials Project or the Crystallography Open Database and relaxing it with the learned potential PET-OMat", "space_group": "P4/mmm", "cell": {"a": 2.977, "c": 21.002}, "sites": [["Ti", "2g", 0, 0, 0.1667], ["Ti", "2g", 0, 0, 0.3297], ["Ti", "2h", 0.5, 0.5, 0.0793], ["Ti", "2h", 0.5, 0.5, 0.4183], ["Rh", "1a", 0, 0, 0], ["Cu", "1b", 0, 0, 0.5], ["Cu", "2h", 0.5, 0.5, 0.248]]}}, "notes_on_the_results": {"notes": ["No lower state came from starting with parallel spins."]}, "run_times": {"relaxation_and_ground_state": ["The learned potential PET-MAD, first guess at the structure, which DFT may not use (12 atoms): 11 s on 4 vCPUs (Intel Xeon).", "r²SCAN single point, 5 runs (12 atoms): from 14 s (196 k-points, light settings) to 29 s (196 k-points, spin-polarised, light settings) on 4 vCPUs (Intel Xeon), summing to 2.0 min.", "r²SCAN relaxation (12 atoms, 196 k-points, 6 steps): 24 s on 4 vCPUs (Intel Xeon 6975P-C).", "r²SCAN single point with band energies (12 atoms, 242 k-points, bands at 147 k-points): 21 s on 4 vCPUs (Intel Xeon 6975P-C).", "Together these used 12 vCPU-minutes."]}}